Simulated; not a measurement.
{"series": "Ions by the loss of Cl from IrClₙ(NH2), in the gas", "what_changes": "the number of Cl ligands, n", "about": "These values are gathered from the members' own records, and the series may have further members that aren't given here. A pair of members is compared in the methods that have both. The methods disagree on it if two put it in opposite orders, each by more than any stated margin, and it's otherwise too close to tell if one is within that margin. Signs are counted likewise. A percentage is null where the mean size is within the margin. Agreement between methods doesn't show that they're right.", "quantities": [{"quantity": "the threshold at 0 K of dissociative attachment, with the electron on what is lost, in eV", "methods_and_checks": ["A threshold is the least energy that an electron has to bring for the parts at rest, with no barrier or resonance calculated, and a negative one means that the step gives out energy. Single points in PySCF, in a triple-zeta basis with diffuse functions (quadruple zeta for CCSD(T)), on ωB97X-D3(BJ) structures, with a shared spin–orbit shift and, unless the value is vertical, zero-point energy. A member may never have been made. Each ion has the lowest form that any start reached. Other isomers weren't searched for, and may lie lower. Thresholds of attachment aren't checked against measurements."], "members": [{"member": "e⁻ + IrCl(NH2) → Ir(NH2) + Cl⁻", "note": "The quartet of IrCl(NH2) lies too close to its doublet to be sure of its spin. In the reference determinant of CCSD(T), IrCl(NH2) is a mixture of spins (⟨S²⟩ is 0.91, against 0.75 for a pure doublet), which makes CCSD(T) and B2GP-PLYP-D3(BJ) less sure.", "ωB97M-V": 0.28, "PBE0-D3(BJ)": 0.4, "r²SCAN-D4": 0.52, "B2GP-PLYP-D3(BJ)": 0.27, "CCSD(T)": 0.38}, {"member": "e⁻ + IrCl2(NH2) → IrCl(NH2) + Cl⁻", "note": "The spin–orbit shift, which is only rough for a transition metal's ions, is 0.32 eV for this value. The quartet of IrCl(NH2) lies too close to its doublet to be sure of its spin. Its own record has more doubts.", "ωB97M-V": -0.5, "PBE0-D3(BJ)": -0.27, "r²SCAN-D4": -0.29, "B2GP-PLYP-D3(BJ)": -0.17, "CCSD(T)": -0.39}, {"member": "e⁻ + IrCl3(NH2) → IrCl2(NH2) + Cl⁻", "note": "In the reference determinant of B2GP-PLYP-D3(BJ), IrCl3(NH2) is a mixture of spins (⟨S²⟩ is 1.12, against 0.75 for a pure doublet), which makes B2GP-PLYP-D3(BJ) less sure.", "ωB97M-V": -1.25, "PBE0-D3(BJ)": -1.06, "r²SCAN-D4": -0.85, "B2GP-PLYP-D3(BJ)": -1.35, "CCSD(T)": -1.2}], "agreement": {"margin": 0.05, "all methods": {"on_each_member's_sign": {"agree": 3, "disagree": 0}, "on_each_pair's_order": {"agree": 3, "disagree": 0}}, "PBE0-D3(BJ) against ωB97M-V": {"on_each_member's_sign": {"agree": 3, "disagree": 0}, "on_each_pair's_order": {"agree": 3, "disagree": 0}, "mean_difference": 0.18, "mean_absolute_difference_as_percent_of_the_mean_size": 26.6, "mean_absolute_difference_in_changes_between_members_as_percent_of_their_mean_size": 7.2}, "r²SCAN-D4 against ωB97M-V": {"on_each_member's_sign": {"agree": 3, "disagree": 0}, "on_each_pair's_order": {"agree": 3, "disagree": 0}, "mean_difference": 0.283, "mean_absolute_difference_as_percent_of_the_mean_size": 41.9, "mean_absolute_difference_in_changes_between_members_as_percent_of_their_mean_size": 12.4}, "B2GP-PLYP-D3(BJ) against ωB97M-V": {"on_each_member's_sign": {"agree": 3, "disagree": 0}, "on_each_pair's_order": {"agree": 3, "disagree": 0}, "mean_difference": 0.0733, "mean_absolute_difference_as_percent_of_the_mean_size": 21.7, "mean_absolute_difference_in_changes_between_members_as_percent_of_their_mean_size": 28.1}, "CCSD(T) against ωB97M-V": {"on_each_member's_sign": {"agree": 3, "disagree": 0}, "on_each_pair's_order": {"agree": 3, "disagree": 0}, "mean_difference": 0.0867, "mean_absolute_difference_as_percent_of_the_mean_size": 12.8, "mean_absolute_difference_in_changes_between_members_as_percent_of_their_mean_size": 3.9}}}, {"quantity": "the threshold at 0 K of dissociative ionisation, in eV", "methods_and_checks": ["A threshold is the least energy that an electron has to bring for the parts at rest, with no barrier or resonance calculated, and a negative one means that the step gives out energy. Single points in PySCF, in a triple-zeta basis with diffuse functions (quadruple zeta for CCSD(T)), on ωB97X-D3(BJ) structures, with a shared spin–orbit shift and, unless the value is vertical, zero-point energy. A member may never have been made. Each ion has the lowest form that any start reached. Other isomers weren't searched for, and may lie lower. The check that follows covers only the members that are marked as within it. On 16 measured thresholds of dissociative ionisation (of halomethanes, three hydrides and three carbonyls), ωB97M-V is off by a mean of 0.25 eV (2.1%), which passes the limit of 3% that was set beforehand, as do its trends."], "members": [{"member": "e⁻ + IrCl(NH2) → Ir(NH2)⁺ + Cl + 2 e⁻", "note": "The quartet of IrCl(NH2) lies too close to its doublet to be sure of its spin. In the reference determinant of CCSD(T), IrCl(NH2) is a mixture of spins (⟨S²⟩ is 0.91, against 0.75 for a pure doublet), which makes CCSD(T) and B2GP-PLYP-D3(BJ) less sure.", "ωB97M-V": 11.91, "PBE0-D3(BJ)": 11.89, "r²SCAN-D4": 12.16, "B2GP-PLYP-D3(BJ)": 11.86, "CCSD(T)": 12.04}, {"member": "e⁻ + IrCl2(NH2) → IrCl(NH2)⁺ + Cl + 2 e⁻", "ωB97M-V": 11.89, "PBE0-D3(BJ)": 11.9, "r²SCAN-D4": 11.9, "B2GP-PLYP-D3(BJ)": 12.03, "CCSD(T)": 11.94}, {"member": "e⁻ + IrCl3(NH2) → IrCl2(NH2)⁺ + Cl + 2 e⁻", "note": "In the reference determinant of B2GP-PLYP-D3(BJ), IrCl3(NH2) is a mixture of spins (⟨S²⟩ is 1.12, against 0.75 for a pure doublet), which makes B2GP-PLYP-D3(BJ) less sure.", "ωB97M-V": 11.01, "PBE0-D3(BJ)": 10.93, "r²SCAN-D4": 10.96, "B2GP-PLYP-D3(BJ)": 10.71, "CCSD(T)": 10.94}], "agreement": {"margin": 0.05, "all methods": {"on_each_member's_sign": {"agree": 3, "disagree": 0}, "on_each_pair's_order": {"agree": 2, "disagree": 1}}, "PBE0-D3(BJ) against ωB97M-V": {"on_each_member's_sign": {"agree": 3, "disagree": 0}, "on_each_pair's_order": {"agree": 2, "disagree": 0, "too_close_to_tell": 1}, "mean_difference": -0.03, "mean_absolute_difference_as_percent_of_the_mean_size": 0.3, "mean_absolute_difference_in_changes_between_members_as_percent_of_their_mean_size": 10.0}, "r²SCAN-D4 against ωB97M-V": {"on_each_member's_sign": {"agree": 3, "disagree": 0}, "on_each_pair's_order": {"agree": 2, "disagree": 0, "too_close_to_tell": 1}, "mean_difference": 0.07, "mean_absolute_difference_as_percent_of_the_mean_size": 0.9, "mean_absolute_difference_in_changes_between_members_as_percent_of_their_mean_size": 33.3}, "B2GP-PLYP-D3(BJ) against ωB97M-V": {"on_each_member's_sign": {"agree": 3, "disagree": 0}, "on_each_pair's_order": {"agree": 2, "disagree": 0, "too_close_to_tell": 1}, "mean_difference": -0.07, "mean_absolute_difference_as_percent_of_the_mean_size": 1.4, "mean_absolute_difference_in_changes_between_members_as_percent_of_their_mean_size": 48.9}, "CCSD(T) against ωB97M-V": {"on_each_member's_sign": {"agree": 3, "disagree": 0}, "on_each_pair's_order": {"agree": 2, "disagree": 0, "too_close_to_tell": 1}, "mean_difference": 0.0367, "mean_absolute_difference_as_percent_of_the_mean_size": 0.7, "mean_absolute_difference_in_changes_between_members_as_percent_of_their_mean_size": 22.2}}}, {"quantity": "the threshold at 0 K of dissociative attachment, with the electron on what remains, in eV", "methods_and_checks": ["A threshold is the least energy that an electron has to bring for the parts at rest, with no barrier or resonance calculated, and a negative one means that the step gives out energy. Single points in PySCF, in a triple-zeta basis with diffuse functions (quadruple zeta for CCSD(T)), on ωB97X-D3(BJ) structures, with a shared spin–orbit shift and, unless the value is vertical, zero-point energy. A member may never have been made. Each ion has the lowest form that any start reached. Other isomers weren't searched for, and may lie lower. Thresholds of attachment aren't checked against measurements."], "members": [{"member": "e⁻ + IrCl(NH2) → Ir(NH2)⁻ + Cl", "note": "The quartet of IrCl(NH2) lies too close to its doublet to be sure of its spin. In the reference determinant of CCSD(T), IrCl(NH2) is a mixture of spins (⟨S²⟩ is 0.91, against 0.75 for a pure doublet), which makes CCSD(T) and B2GP-PLYP-D3(BJ) less sure. Its own record has more doubts.", "ωB97M-V": 2.98, "PBE0-D3(BJ)": 3.0, "r²SCAN-D4": 3.14, "B2GP-PLYP-D3(BJ)": 2.87, "CCSD(T)": 2.8}, {"member": "e⁻ + IrCl2(NH2) → IrCl(NH2)⁻ + Cl", "ωB97M-V": 0.81, "PBE0-D3(BJ)": 1.11, "r²SCAN-D4": 1.25, "B2GP-PLYP-D3(BJ)": 1.05, "CCSD(T)": 0.92}, {"member": "e⁻ + IrCl3(NH2) → IrCl2(NH2)⁻ + Cl", "note": "In the reference determinant of B2GP-PLYP-D3(BJ), IrCl3(NH2) is a mixture of spins (⟨S²⟩ is 1.12, against 0.75 for a pure doublet), which makes B2GP-PLYP-D3(BJ) less sure.", "ωB97M-V": -0.15, "PBE0-D3(BJ)": 0.2, "r²SCAN-D4": 0.54, "B2GP-PLYP-D3(BJ)": -0.07, "CCSD(T)": -0.02}], "agreement": {"margin": 0.05, "all methods": {"on_each_member's_sign": {"agree": 2, "disagree": 1}, "on_each_pair's_order": {"agree": 3, "disagree": 0}}, "PBE0-D3(BJ) against ωB97M-V": {"on_each_member's_sign": {"agree": 2, "disagree": 1}, "on_each_pair's_order": {"agree": 3, "disagree": 0}, "mean_difference": 0.223, "mean_absolute_difference_as_percent_of_the_mean_size": 17.0, "mean_absolute_difference_in_changes_between_members_as_percent_of_their_mean_size": 10.5}, "r²SCAN-D4 against ωB97M-V": {"on_each_member's_sign": {"agree": 2, "disagree": 1}, "on_each_pair's_order": {"agree": 3, "disagree": 0}, "mean_difference": 0.43, "mean_absolute_difference_as_percent_of_the_mean_size": 32.7, "mean_absolute_difference_in_changes_between_members_as_percent_of_their_mean_size": 16.9}, "B2GP-PLYP-D3(BJ) against ωB97M-V": {"on_each_member's_sign": {"agree": 3, "disagree": 0}, "on_each_pair's_order": {"agree": 3, "disagree": 0}, "mean_difference": 0.07, "mean_absolute_difference_as_percent_of_the_mean_size": 10.9, "mean_absolute_difference_in_changes_between_members_as_percent_of_their_mean_size": 11.2}, "CCSD(T) against ωB97M-V": {"on_each_member's_sign": {"agree": 2, "disagree": 0, "too_close_to_tell": 1}, "on_each_pair's_order": {"agree": 3, "disagree": 0}, "mean_difference": 0.02, "mean_absolute_difference_as_percent_of_the_mean_size": 10.7, "mean_absolute_difference_in_changes_between_members_as_percent_of_their_mean_size": 9.9}}}]}